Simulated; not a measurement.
{"formula": "Sc2HfGa6", "space_group": "P6/mmm", "property": "optical response and colour of a metal", "method": {"name": "r²SCAN", "program": "dft", "known_error": "In our tests on 21 metals, its reflectance near 633 nm missed the measured one by 4 percentage points in the median, but by 19 to 28 in copper, TiN and AuAl₂, and in an earlier test by 38 in VN."}, "notes": ["The spectrum is that of independent particles, without local fields or spin–orbit coupling. The free electrons' damping isn't calculated, but taken as 0.1 eV. The transitions between bands are smeared by 0.1 eV, and their lifetimes, which would smooth peaks and dips, are left out.", "A reflectance is a flat surface's at normal incidence, and the colour is that of its mirror reflection in daylight. They and ε are means over polarisations. The film is free-standing and has that mean ε, and the sunlight is AM1.5G. The sphere is far smaller than the wavelength, and a value for a range is a mean over photon energy. The dip is the lowest clear local minimum from 390 to 750 nm, and its place is only rough.", "The lowest plasmon is taken as the first energy at which ε₁ rises through zero with an ε₂ under 2, or under 5 if that zero is sharp. The strongest peak of energy loss can lie far higher. Over 8 eV ε₁ often grazes zero, so the plasmon can be many eV wide, and another zero could have counted. Its energy hasn't been tested against measurement."], "values": {"unscreened_plasma_energy_of_free_electrons_eV": 4.73, "least_unscreened_plasma_energy_over_polarisations_eV": 3.75, "polarisation_of_plasmon_and_onset": "along c", "lowest_plasmon_eV": 15.52, "interband_onset_eV": null, "reflectance_percent": {"450 nm": 55, "550 nm": 53, "633 nm": 51, "650 nm": 52}, "permittivity_at_633_nm": {"ε1": 4.5, "ε2": 20}, "dip_in_reflectance": {"wavelength_nm": 610, "reflectance_percent": 51}, "interband_ε2": {"0.5 eV": 34, "0.75 eV": 32, "1 eV": 31, "1.25 eV": 28, "1.5 eV": 26, "2 eV": 20, "3 eV": 21, "5 eV": 12}, "colour_CIELAB": {"L*": 77, "a*": 1, "b*": -2, "C*": 2}, "sunlight_absorbed_by_an_opaque_piece_percent": 42, "daylight_through_a_10_nm_film_percent": 20, "width_of_hyperbolic_range_eV": 0.0, "absorption_of_a_small_sphere_in_water_um2_per_um3": {"400 to 700 nm": 11, "700 to 1350 nm": 5.0}, "mean_interband_ε2_from_800_to_2500_nm": 30}, "structure": {"cell": {"a": 7.397, "c": 3.275}, "sites": [["Sc", "2c", "1/3", "2/3", 0], ["Hf", "1a", 0, 0, 0], ["Ga", "6k", 0.3335, 0, 0.5]], "relaxed_in": "r²SCAN", "starting_structure": "a calculated one from the Alexandria database"}, "ground_state": {"method": "r²SCAN", "program": "dft", "energy_above_hull_meV_per_atom": 47, "magnetic_order": "none"}, "notes_on_the_results": {"notes": ["The free electrons' plasma energy is 4.73 eV (3.8 across c and 6.2 along c). The plasmon is given for light polarised along c, where the crystal conducts best. That polarisation's ε₁ first rises through zero at 1.97 eV, but with an ε₂ of 18 that is too damped to count as a plasmon. The lowest zero that is sharp, or has little loss, is the plasmon at 15.52 eV.", "For light polarised along c, the ε₂ of the transitions between bands is already over 1 at 0.3 eV, the lowest energy that is looked at, so no onset is given. A clear window, in which it stays under 1 just above the plasmon, is looked for only where the plasmon lies under 5 eV.", "At 633 nm, by axis, ε is 6.9 + 21i across c and −0.16 + 18i along c.", "The absorption of a small sphere of it in water has no strong, clear peak between 0.5 and 5 eV, but rises to 42 μm² per μm³ by 5 eV. The sphere's plasmon needs ε₁ near −3.5 and a small ε₂.", "From 0.75 eV to 1.96 eV, ε₁ is negative for one polarisation and positive for another, and that is the widest of several such stretches. But to count as hyperbolic it has to be larger in size than ε₂ in both, and no such range is 0.05 eV wide. Within that stretch it comes nearest at 1.71 eV, where ε is 5.2 + 24i across c and −4.7 + 21i along c."]}, "run_times": {"this_property": ["r²SCAN single point with independent-particle optics (9 atoms, 468 k-points, 127 bands, k·p interpolation between the k-points): 77 s on 4 vCPUs (AMD EPYC)."]}}